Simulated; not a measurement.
{"formula": "Ba2Mg3Ag2", "space_group": "C2/m", "property": "optical response and colour of a metal", "method": {"name": "r²SCAN", "program": "dft", "known_error": "In our tests on 21 metals, its reflectance near 633 nm missed the measured one by 4 percentage points in the median, but by 19 to 28 in copper, TiN and AuAl₂, and in an earlier test by 38 in VN."}, "notes": ["The spectrum is that of independent particles, without local fields or spin–orbit coupling. The free electrons' damping isn't calculated, but taken as 0.1 eV. The transitions between bands are smeared by 0.1 eV, and their lifetimes, which would smooth peaks and dips, are left out.", "A reflectance is a flat surface's at normal incidence, and the colour is that of its mirror reflection in daylight. They and ε are means over polarisations. The film is free-standing and has that mean ε, and the sunlight is AM1.5G. The sphere is far smaller than the wavelength, and a value for a range is a mean over photon energy. The dip is the lowest clear local minimum from 390 to 750 nm, and its place is only rough.", "r²SCAN puts the filled d bands of Ag too high, so any transitions from them begin too low, in a true metal by some tenths of an eV.", "The lowest plasmon is taken as the first energy at which ε₁ rises through zero with an ε₂ under 2, or under 5 if that zero is sharp. The strongest peak of energy loss can lie far higher. Over 8 eV ε₁ often grazes zero, so the plasmon can be many eV wide, and another zero could have counted. Its energy hasn't been tested against measurement."], "caution": "The crystal's structure or ground state is in some doubt; see the notes after the results.", "structure": {"cell": {"a": 11.685, "b": 4.569, "c": 8.029, "beta": 95.5}, "sites": [["Ba", "4i", 0.3694, 0, 0.6566], ["Mg", "2a", 0, 0, 0], ["Mg", "4i", 0.3313, 0, 0.1245], ["Ag", "4i", 0.0805, 0, 0.6712]], "relaxed_in": "r²SCAN", "starting_structure": "a calculated one from the Alexandria database"}, "values": {"unscreened_plasma_energy_of_free_electrons_eV": 3.73, "least_unscreened_plasma_energy_over_polarisations_eV": 3.06, "polarisation_of_plasmon_and_onset": "in the direction in which the crystal conducts best", "lowest_plasmon_eV": 8.44, "interband_onset_eV": null, "reflectance_percent": {"450 nm": 68, "550 nm": 64, "633 nm": 67, "650 nm": 68}, "permittivity_at_633_nm": {"ε1": -9.9, "ε2": 12}, "dip_in_reflectance": {"wavelength_nm": 560, "reflectance_percent": 64}, "interband_ε2": {"0.5 eV": 70, "0.75 eV": 58, "1 eV": 37, "1.25 eV": 25, "1.5 eV": 18, "2 eV": 11, "3 eV": 4.2, "5 eV": 2.4}, "plasmonic_quality_−ε1/ε2_at_633_nm": 0.83, "colour_CIELAB": {"L*": 85, "a*": 1, "b*": -2, "C*": 3}, "sunlight_absorbed_by_an_opaque_piece_percent": 30, "daylight_through_a_10_nm_film_percent": 35, "width_of_hyperbolic_range_eV": 0.0, "absorption_of_a_small_sphere_in_water_um2_per_um3": {"400 to 700 nm": 28, "700 to 1350 nm": 4.8}, "mean_interband_ε2_from_800_to_2500_nm": 40}, "ground_state": {"method": "r²SCAN", "program": "dft", "energy_above_hull_meV_per_atom": 67, "magnetic_order": "none"}, "notes_on_the_results": {"notes": ["The free electrons' plasma energy is 3.73 eV (4.0 along b, 4.0 nearly perpendicular to the ab plane and 3.1 at 4° from a). The plasmon is given for light polarised in the direction in which the crystal conducts best. With the transitions between bands, the lowest plasmon lies at 8.44 eV, where that polarisation's ε₁ rises through zero and ε₂, with the free electrons' part, is 0.71.", "Up to 8 eV, the mean ε₂ of the transitions between bands has a local peak of 2.5 at 5.2 eV. For light polarised in the direction in which the crystal conducts best, the ε₂ of the transitions between bands is already over 1 at 0.3 eV, the lowest energy that is looked at, so no onset is given. A clear window, in which it stays under 1 just above the plasmon, is looked for only where the plasmon lies under 5 eV.", "At 633 nm, by axis, ε is −13 + 8.9i along b, −9.0 + 15i nearly perpendicular to the bc plane and −8.0 + 12i at 6° from c. Depending on the polarisation, the reflectance runs from 63 to 75%, a contrast of 12 points.", "Between 0.5 and 5 eV, a small sphere of it in water absorbs with its most prominent peak at 4.24 eV, where its cross-section for each volume is 147 μm² per μm³ and ε is −2.6 + 2.7i for the polarisation that absorbs most. The sphere's plasmon needs ε₁ near −3.5 and a small ε₂.", "The remaining notes are on the crystal's structure and ground state.", "Started from a learned potential's guess instead, DFT relaxes the crystal into another form, with space group C2/m and 29.42 Å³ per atom, which is 6 meV per atom lower.", "Another structure of this formula, one from Alexandria in space group C2/m too but with its atoms arranged differently, lies 48 meV per atom below the crystal."]}, "run_times": {"this_property": ["r²SCAN single point with independent-particle optics (7 atoms, 288 k-points, 144-point k-mesh for the optics, 113 bands, k·p interpolation between the k-points): 79 s on 4 vCPUs (AMD EPYC)."]}}